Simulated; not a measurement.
{"formula": "CsAgGeF6", "space_group": "P312", "property": "Bader charges", "method": {"name": "r²SCAN, with Bader's analysis of the density", "program": "our DFT code", "known_error": "In our tests on over 100 crystals, our DFT code's and VASP's mean charges of an element differed by 0.01 e in the median, and by about 0.3 e at most, in perchlorates, where our DFT code's match a calculation with all the electrons."}, "notes": ["A Bader charge is not an oxidation state: in a salt it's usually smaller, and in an alloy it also counts how the atoms share the space.", "Our own script averages the atoms' charges, and gives any maximum of the density on a bond between two like atoms of a non-metal or metalloid to those atoms.", "The remaining notes are on the crystal's structure and ground state.", "r²SCAN puts Cu's and Ag's filled d levels too high, so such a compound's gap is typically 1 to 2 eV too narrow, and can close."], "values": {"mean_charges_e": {"Cs": 0.96, "Ag": 0.8, "Ge": 2.79, "F": -0.76}, "mean_basin_volumes_Å3": {"Cs": 38.0, "Ag": 22.1, "Ge": 5.5, "F": 15.9}}, "structure": {"cell": {"a": 5.898, "c": 5.989}, "sites": [["Cs", "1a", 0, 0, 0], ["Ag", "1d", "1/3", "2/3", 0.5], ["Ge", "1f", "2/3", "1/3", 0.5], ["F", "6l", 0.4197, 0.0793, 0.6738]], "relaxed_in": "r²SCAN", "starting_structure": "a calculated one from the Alexandria database"}, "ground_state": {"method": "r²SCAN", "program": "our DFT code", "energy_above_hull_meV_per_atom": 23, "magnetic_order": "none"}, "notes_on_the_results": {"notes": ["The basins leave out 11% of the cell, where the density is under 0.001 electrons per bohr³."]}, "run_times": {"this_property": ["Our DFT code, r²SCAN single point with Bader charges (9 atoms, 7×7×7 k-mesh): 16 s on 4 vCPUs (AMD EPYC)."]}}